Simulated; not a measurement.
{"formula": "Rb2Cr4O13", "space_group": "P2_1/c", "property": "Bader charges", "method": {"name": "r²SCAN, with Bader's analysis of the density", "program": "our DFT code", "known_error": "In our tests on over 100 crystals, our DFT code's and VASP's mean charges of an element differed by 0.01 e in the median, and by about 0.3 e at most, in perchlorates, where our DFT code's match a calculation with all the electrons."}, "notes": ["Sites are numbered by element in the order of the structure's list, and are given only where an element's atoms differ by 0.05 e or more.", "A Bader charge is not an oxidation state: in a salt it's usually smaller, and in an alloy it also counts how the atoms share the space.", "Our own script averages the atoms' charges, and gives any maximum of the density on a bond between two like atoms of a non-metal or metalloid to those atoms.", "The remaining notes are on the crystal's structure and ground state.", "The gap in r²SCAN is typically 20 to 30% too narrow, by our tests."], "structure": {"cell": {"a": 17.518, "b": 7.745, "c": 9.498, "beta": 92.25}, "sites": [["Rb", "4e", 0.0631, 0.1636, 0.3145], ["Rb", "4e", 0.4314, 0.6463, 0.1907], ["Cr", "4e", 0.0918, 0.6879, 0.4492], ["Cr", "4e", 0.2443, 0.1722, 0.0879], ["Cr", "4e", 0.2525, 0.6398, 0.8224], ["Cr", "4e", 0.4154, 0.1893, 0.0329], ["O", "4e", 0.0201, 0.6837, 0.9296], ["O", "4e", 0.0829, 0.5362, 0.336], ["O", "4e", 0.0955, 0.6119, 0.6061], ["O", "4e", 0.1754, 0.682, 0.9201], ["O", "4e", 0.1725, 0.2055, 0.5689], ["O", "4e", 0.2408, 0.0696, 0.252], ["O", "4e", 0.2436, 0.0338, 0.9674], ["O", "4e", 0.2602, 0.7267, 0.1999], ["O", "4e", 0.3284, 0.6441, 0.9171], ["O", "4e", 0.3262, 0.2085, 0.5802], ["O", "4e", 0.4122, 0.156, 0.867], ["O", "4e", 0.4247, 0.0124, 0.1187], ["O", "4e", 0.4843, 0.1813, 0.574]], "relaxed_in": "r²SCAN", "starting_structure": "a measured one from the Crystallography Open Database"}, "values": {"mean_charges_e": {"Rb": 0.92, "Cr": 2.18, "O": -0.81}, "charges_of_unlike_sites_e": {"O1": -0.84, "O2": -0.79, "O3": -0.82, "O4": -0.96, "O5": -0.72, "O6": -0.98, "O7": -0.68, "O8": -0.66, "O9": -0.7, "O10": -0.95, "O11": -0.8, "O12": -0.82, "O13": -0.84}, "mean_basin_volumes_Å3": {"Rb": 25.6, "Cr": 7.3, "O": 18.1}}, "ground_state": {"method": "r²SCAN", "program": "our DFT code", "energy_above_hull_meV_per_atom": 20, "magnetic_order": "none"}, "run_times": {"this_property": ["Our DFT code, r²SCAN single point with Bader charges (76 atoms, 36 k-points): 79 s on 16 vCPUs (AMD EPYC)."]}}